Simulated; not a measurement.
{"formula": "Ba6Ga2O", "space_group": "P2_1/c", "property": "magnetic moments under pressure", "method": {"name": "r²SCAN, from cells of slightly less and more volume with the shape and atoms relaxed, at 0 K", "program": "dft", "known_error": "In our tests of r²SCAN on three strongly magnetic metals, the net moment's fall with pressure was within 12% of the measured one in two of them, but three times too small in YFe₂, and in 29 crystals whose d ln m/d ln V was 1 or more, another meta-GGA found no magnetic order in half, and typically differed by a factor of two in the rest."}, "notes": ["The remaining notes are on the crystal's structure and ground state.", "r²SCAN can give a metal moments that are too large, or that the real one lacks, and can choose the wrong order."], "caution": "Some of these results are doubtful; see the notes after them.", "structure": {"cell": {"a": 7.72, "b": 8.075, "c": 13.543, "beta": 124.61}, "sites": [["Ba", "4e", 0.1327, 0.0209, 0.2356], ["Ba", "4e", 0.2392, 0.7153, 0.0518], ["Ba", "4e", 0.3389, 0.1908, 0.054], ["Ga", "4e", 0.2729, 0.0652, 0.7483], ["O", "2a", 0, 0, 0]], "relaxed_in": "r²SCAN", "starting_structure": "a calculated one from the Alexandria database"}, "values": {"log_moment_slope_with_log_volume": null, "hydrostatic_bulk_modulus_GPa": 17.9}, "ground_state": {"method": "r²SCAN", "program": "dft", "energy_above_hull_meV_per_atom": 17, "magnetic_order": "ferromagnetic", "kind_of_order_is_decided_in_this_method": false}, "notes_on_the_results": {"notes": ["With 2% less and more volume (steps of 0.02 in ln V), and the shape and atoms relaxed, in the same magnetic order, the pressure changes by +0.38 and −0.34 GPa, which is a bulk modulus of 17.9 GPa. Each 1% of volume changes a by 0.21%, b by 0.50% and c by 0.27%, and the angles too.", "The integral of the spin density's size, which is 0.13 μB per atom, changes by −7.32% when squeezed and by +19.34% when stretched. Those make no single slope, as where the spin state changes. The squeezed side alone gives a d ln m/d ln V of 3.66 and the stretched side 9.67, and neither counts as a result.", "The remaining notes are on the crystal's structure and ground state.", "The magnetic order is undecided, since a rougher run with opposed spins, which are slight within the atomic spheres, ended near or below parallel spins and wasn't followed up."]}, "run_times": {"this_property": ["r²SCAN relaxation in a fixed cell, 7 runs (18 atoms, 140 k-points, spin-polarised): from 1.7 min (1 step) to 5.3 min (4 steps) on 16 vCPUs (AMD EPYC), summing to 26 min."]}}